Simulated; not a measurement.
{"series": "Core levels after adsorption of ZrCl4 on amorphous Al₂O₃", "what_changes": "how the surface is ended", "about": "These values are gathered from the members' own records, and the series may have further members that aren't given here. A pair of members is compared in the methods that have both. The methods disagree on it if two put it in opposite orders, each by more than any stated margin, and it's otherwise too close to tell if one is within that margin. Signs are counted likewise. A percentage is null where the mean size is within the margin. Agreement between methods doesn't show that they're right.", "quantities": [{"quantity": "Zr 3d5/2 binding energy from the clean face's vacuum level, in eV", "methods_and_checks": ["Plane-wave PAW DFT in VASP 6.6.1, as the difference of total energies with and without a core hole, corrected on a surface for the hole's periodic images. Each functional takes the same structure, which r²SCAN+rVV10 in our DFT code relaxed, mostly from a learned potential's proposal. Each element's binding energies are tied to one measured line, so the functionals' agreement on their size shows little, and it's their changes between members that test them. The runs have a frozen core, and on our test molecules r²SCAN's 2p shifts of Al, Si, P and S were on average 6 to 7% larger than all-electron PySCF's, by up to 0.6 eV, and some metals' were off by as large a share or more. A small shift whose initial- and final-state parts nearly cancel can be off by a larger one. A member with unlike atoms of an element gives the sort that its note names. Unless the quantity names an element, that atom can be of another element from one member to the next, as the one that binds comes first. Outside metals each face has its own zero, its vacuum level, so a change of binding energy between faces includes that of their potentials, and spectra wouldn't show it as it stands. Members can differ in their site and coverage, and their own records have the known errors."], "members": [{"member": "bare amorphous Al₂O₃", "note": "3d5/2 of Zr in ZrCl4, bonded to 4 Cl, and to 2 O of the surface; its sort is unchecked against measurements", "r²SCAN": 188.42, "HSE06": 188.46, "PBEsol": 187.96}, {"member": "amorphous Al₂O₃ with 7.2 F per nm²", "note": "3d5/2 of Zr in ZrCl4, bonded to 4 Cl, and to F and O of the surface; its own record has a doubt; its sort is unchecked against measurements", "r²SCAN": 188.83, "HSE06": 188.87, "PBEsol": 188.36}, {"member": "amorphous Al₂O₃ with 7.2 OH per nm²", "note": "3d5/2 of Zr in ZrCl4, bonded to 4 Cl, and to 3 O of the surface; its sort is unchecked against measurements", "r²SCAN": 187.45, "HSE06": 187.49, "PBEsol": 186.99}], "agreement": {"margin": 0.1, "all methods": {"on_each_member's_sign": {"agree": 3, "disagree": 0}, "on_each_pair's_order": {"agree": 3, "disagree": 0}}, "HSE06 against r²SCAN": {"on_each_member's_sign": {"agree": 3, "disagree": 0}, "on_each_pair's_order": {"agree": 3, "disagree": 0}, "mean_difference": 0.04, "mean_absolute_difference_as_percent_of_the_mean_size": 0.0, "mean_absolute_difference_in_changes_between_members_as_percent_of_their_mean_size": 0.0}, "PBEsol against r²SCAN": {"on_each_member's_sign": {"agree": 3, "disagree": 0}, "on_each_pair's_order": {"agree": 3, "disagree": 0}, "mean_difference": -0.463, "mean_absolute_difference_as_percent_of_the_mean_size": 0.2, "mean_absolute_difference_in_changes_between_members_as_percent_of_their_mean_size": 0.7}}}, {"quantity": "shift from free ZrCl4's Zr bonded to 4 Cl, in eV", "methods_and_checks": ["Plane-wave PAW DFT in VASP 6.6.1, as the difference of total energies with and without a core hole, corrected on a surface for the hole's periodic images. Each functional takes the same structure, which r²SCAN+rVV10 in our DFT code relaxed, mostly from a learned potential's proposal. Each element's binding energies are tied to one measured line, so the functionals' agreement on their size shows little, and it's their changes between members that test them. The runs have a frozen core, and on our test molecules r²SCAN's 2p shifts of Al, Si, P and S were on average 6 to 7% larger than all-electron PySCF's, by up to 0.6 eV, and some metals' were off by as large a share or more. A small shift whose initial- and final-state parts nearly cancel can be off by a larger one. A member with unlike atoms of an element gives the sort that its note names. Unless the quantity names an element, that atom can be of another element from one member to the next, as the one that binds comes first. Outside metals each face has its own zero, its vacuum level, so a change of binding energy between faces includes that of their potentials, and spectra wouldn't show it as it stands. Members can differ in their site and coverage, and their own records have the known errors."], "members": [{"member": "bare amorphous Al₂O₃", "note": "3d5/2 of Zr in ZrCl4, bonded to 4 Cl, and to 2 O of the surface; counted from free ZrCl4's Zr bonded to 4 Cl; its sort is unchecked against measurements", "r²SCAN": -0.93, "HSE06": -0.89, "PBEsol": -0.99}, {"member": "amorphous Al₂O₃ with 7.2 F per nm²", "note": "3d5/2 of Zr in ZrCl4, bonded to 4 Cl, and to F and O of the surface; counted from free ZrCl4's Zr bonded to 4 Cl; its own record has a doubt; its sort is unchecked against measurements", "r²SCAN": -0.52, "HSE06": -0.48, "PBEsol": -0.59}, {"member": "amorphous Al₂O₃ with 7.2 OH per nm²", "note": "3d5/2 of Zr in ZrCl4, bonded to 4 Cl, and to 3 O of the surface; counted from free ZrCl4's Zr bonded to 4 Cl; its sort is unchecked against measurements", "r²SCAN": -1.9, "HSE06": -1.86, "PBEsol": -1.96}], "agreement": {"margin": 0.1, "all methods": {"on_each_member's_sign": {"agree": 3, "disagree": 0}, "on_each_pair's_order": {"agree": 3, "disagree": 0}}, "HSE06 against r²SCAN": {"on_each_member's_sign": {"agree": 3, "disagree": 0}, "on_each_pair's_order": {"agree": 3, "disagree": 0}, "mean_difference": 0.04, "mean_absolute_difference_as_percent_of_the_mean_size": 3.6, "mean_absolute_difference_in_changes_between_members_as_percent_of_their_mean_size": 0.0}, "PBEsol against r²SCAN": {"on_each_member's_sign": {"agree": 3, "disagree": 0}, "on_each_pair's_order": {"agree": 3, "disagree": 0}, "mean_difference": -0.0633, "mean_absolute_difference_as_percent_of_the_mean_size": 5.7, "mean_absolute_difference_in_changes_between_members_as_percent_of_their_mean_size": 0.7}}}, {"quantity": "Cl 2p3/2 binding energy from the clean face's vacuum level, in eV", "methods_and_checks": ["Plane-wave PAW DFT in VASP 6.6.1, as the difference of total energies with and without a core hole, corrected on a surface for the hole's periodic images. Each functional takes the same structure, which r²SCAN+rVV10 in our DFT code relaxed, mostly from a learned potential's proposal. Each element's binding energies are tied to one measured line, so the functionals' agreement on their size shows little, and it's their changes between members that test them. The runs have a frozen core, and on our test molecules r²SCAN's 2p shifts of Al, Si, P and S were on average 6 to 7% larger than all-electron PySCF's, by up to 0.6 eV, and some metals' were off by as large a share or more. A small shift whose initial- and final-state parts nearly cancel can be off by a larger one. A member with unlike atoms of an element gives the sort that its note names. Unless the quantity names an element, that atom can be of another element from one member to the next, as the one that binds comes first. Outside metals each face has its own zero, its vacuum level, so a change of binding energy between faces includes that of their potentials, and spectra wouldn't show it as it stands. Members can differ in their site and coverage, and their own records have the known errors."], "members": [{"member": "bare amorphous Al₂O₃", "note": "2p3/2 of Cl in ZrCl4, bonded to Zr, and to Al of the surface; its sort is unchecked against measurements", "r²SCAN": 205.37, "HSE06": 205.4, "PBEsol": 205.34}, {"member": "amorphous Al₂O₃ with 7.2 F per nm²", "note": "2p3/2 of Cl in ZrCl4, bonded to Zr, and to Al of the surface; its own record has a doubt; its sort is unchecked against measurements", "r²SCAN": 205.57, "HSE06": 205.62, "PBEsol": 205.55}, {"member": "amorphous Al₂O₃ with 7.2 OH per nm²", "note": "2p3/2 of Cl in ZrCl4, bonded to Zr, and to Al of the surface; its sort is unchecked against measurements", "r²SCAN": 203.65, "HSE06": 203.67, "PBEsol": 203.65}], "agreement": {"margin": 0.1, "all methods": {"on_each_member's_sign": {"agree": 3, "disagree": 0}, "on_each_pair's_order": {"agree": 3, "disagree": 0}}, "HSE06 against r²SCAN": {"on_each_member's_sign": {"agree": 3, "disagree": 0}, "on_each_pair's_order": {"agree": 3, "disagree": 0}, "mean_difference": 0.0333, "mean_absolute_difference_as_percent_of_the_mean_size": 0.0, "mean_absolute_difference_in_changes_between_members_as_percent_of_their_mean_size": 1.6}, "PBEsol against r²SCAN": {"on_each_member's_sign": {"agree": 3, "disagree": 0}, "on_each_pair's_order": {"agree": 3, "disagree": 0}, "mean_difference": -0.0167, "mean_absolute_difference_as_percent_of_the_mean_size": 0.0, "mean_absolute_difference_in_changes_between_members_as_percent_of_their_mean_size": 1.6}}}, {"quantity": "shift from free ZrCl4's Cl bonded to Zr, in eV", "methods_and_checks": ["Plane-wave PAW DFT in VASP 6.6.1, as the difference of total energies with and without a core hole, corrected on a surface for the hole's periodic images. Each functional takes the same structure, which r²SCAN+rVV10 in our DFT code relaxed, mostly from a learned potential's proposal. Each element's binding energies are tied to one measured line, so the functionals' agreement on their size shows little, and it's their changes between members that test them. The runs have a frozen core, and on our test molecules r²SCAN's 2p shifts of Al, Si, P and S were on average 6 to 7% larger than all-electron PySCF's, by up to 0.6 eV, and some metals' were off by as large a share or more. A small shift whose initial- and final-state parts nearly cancel can be off by a larger one. A member with unlike atoms of an element gives the sort that its note names. Unless the quantity names an element, that atom can be of another element from one member to the next, as the one that binds comes first. Outside metals each face has its own zero, its vacuum level, so a change of binding energy between faces includes that of their potentials, and spectra wouldn't show it as it stands. Members can differ in their site and coverage, and their own records have the known errors."], "members": [{"member": "bare amorphous Al₂O₃", "note": "2p3/2 of Cl in ZrCl4, bonded to Zr, and to Al of the surface; counted from free ZrCl4's Cl bonded to Zr; its sort is unchecked against measurements", "r²SCAN": -0.62, "HSE06": -0.63, "PBEsol": -0.67}, {"member": "amorphous Al₂O₃ with 7.2 F per nm²", "note": "2p3/2 of Cl in ZrCl4, bonded to Zr, and to Al of the surface; counted from free ZrCl4's Cl bonded to Zr; its own record has a doubt; its sort is unchecked against measurements", "r²SCAN": -0.43, "HSE06": -0.41, "PBEsol": -0.46}, {"member": "amorphous Al₂O₃ with 7.2 OH per nm²", "note": "2p3/2 of Cl in ZrCl4, bonded to Zr, and to Al of the surface; counted from free ZrCl4's Cl bonded to Zr; its sort is unchecked against measurements", "r²SCAN": -2.35, "HSE06": -2.36, "PBEsol": -2.36}], "agreement": {"margin": 0.1, "all methods": {"on_each_member's_sign": {"agree": 3, "disagree": 0}, "on_each_pair's_order": {"agree": 3, "disagree": 0}}, "HSE06 against r²SCAN": {"on_each_member's_sign": {"agree": 3, "disagree": 0}, "on_each_pair's_order": {"agree": 3, "disagree": 0}, "mean_difference": 0.0, "mean_absolute_difference_as_percent_of_the_mean_size": 1.2, "mean_absolute_difference_in_changes_between_members_as_percent_of_their_mean_size": 1.6}, "PBEsol against r²SCAN": {"on_each_member's_sign": {"agree": 3, "disagree": 0}, "on_each_pair's_order": {"agree": 3, "disagree": 0}, "mean_difference": -0.03, "mean_absolute_difference_as_percent_of_the_mean_size": 2.6, "mean_absolute_difference_in_changes_between_members_as_percent_of_their_mean_size": 2.1}}}, {"quantity": "shift from the substrate's own line, of a surface atom that the species has changed, in eV", "methods_and_checks": ["Plane-wave PAW DFT in VASP 6.6.1, as the difference of total energies with and without a core hole, corrected on a surface for the hole's periodic images. Each functional takes the same structure, which r²SCAN+rVV10 in our DFT code relaxed, mostly from a learned potential's proposal. Each element's binding energies are tied to one measured line, so the functionals' agreement on their size shows little, and it's their changes between members that test them. The runs have a frozen core, and on our test molecules r²SCAN's 2p shifts of Al, Si, P and S were on average 6 to 7% larger than all-electron PySCF's, by up to 0.6 eV, and some metals' were off by as large a share or more. A small shift whose initial- and final-state parts nearly cancel can be off by a larger one. A member with unlike atoms of an element gives the sort that its note names. Unless the quantity names an element, that atom can be of another element from one member to the next, as the one that binds comes first. Outside metals each face has its own zero, its vacuum level, so a change of binding energy between faces includes that of their potentials, and spectra wouldn't show it as it stands. Members can differ in their site and coverage, and their own records have the known errors."], "members": [{"member": "bare amorphous Al₂O₃", "note": "1s of surface O bonded to 2 Al, and to Zr of the species; its sort is unchecked against measurements", "r²SCAN": -0.18, "HSE06": -0.13, "PBEsol": -0.14}, {"member": "amorphous Al₂O₃ with 7.2 F per nm²", "note": "2p3/2 of surface Al bonded to 4 O and F, and to Cl of the species; its own record has a doubt; its sort is unchecked against measurements", "r²SCAN": 0.47, "HSE06": 0.44, "PBEsol": 0.37}, {"member": "amorphous Al₂O₃ with 7.2 OH per nm²", "note": "1s of surface O bonded to H and 2 Al, and to Zr of the species; its sort is unchecked against measurements", "r²SCAN": 1.28, "HSE06": 1.32, "PBEsol": 1.22}], "agreement": {"margin": 0.1, "all methods": {"on_each_member's_sign": {"agree": 3, "disagree": 0}, "on_each_pair's_order": {"agree": 3, "disagree": 0}}, "HSE06 against r²SCAN": {"on_each_member's_sign": {"agree": 3, "disagree": 0}, "on_each_pair's_order": {"agree": 3, "disagree": 0}, "mean_difference": 0.02, "mean_absolute_difference_as_percent_of_the_mean_size": 6.2, "mean_absolute_difference_in_changes_between_members_as_percent_of_their_mean_size": 5.5}, "PBEsol against r²SCAN": {"on_each_member's_sign": {"agree": 3, "disagree": 0}, "on_each_pair's_order": {"agree": 3, "disagree": 0}, "mean_difference": -0.04, "mean_absolute_difference_as_percent_of_the_mean_size": 10.4, "mean_absolute_difference_in_changes_between_members_as_percent_of_their_mean_size": 9.6}}}]}